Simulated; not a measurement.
{"formula": "CaGa2As2", "space_group": "R-3m", "property": "Raman spectrum", "method": {"name": "harmonic modes at Γ, from force constants and Raman tensors by perturbation theory in r²SCAN, with Placzek's formula for a powder's areas at 532 nm and 300 K, off resonance", "program": "The DFT code, with our own scripts for the modes, their symmetries and their areas", "known_error": "In our tests on 40 insulators, half of 110 measured Raman lines were met within 1.4%, and nine in ten within 7%."}, "notes": ["Strongest means of largest area. Widths aren't calculated, and a narrow line may stand taller.", "Only a few kinds of bond are examined in naming a mode's motion, so it may also stretch others."], "caution": "Some of these results are doubtful; see the notes after them.", "structure": {"cell": {"a": 3.987, "c": 24.966}, "sites": [["Ca", "3a", 0, 0, 0], ["Ga", "6c", 0, 0, 0.4513], ["As", "6c", 0, 0, 0.2564]], "relaxed_in": "r²SCAN", "starting_structure": "a calculated one from the Materials Project"}, "values": {"lines_allowed_by_symmetry": 4, "strongest_line_cm-1": null, "strongest_line_percent_of_area": null, "strongest_line_efficiency_1e-9_per_cm_per_sr": null, "total_efficiency_1e-9_per_cm_per_sr": null, "lines": [{"frequency_cm-1": 76, "symmetry": "Eg", "area_percent_of_strongest": null, "kinetic_energy_and_motion": "Ga 59%, As 41%"}, {"frequency_cm-1": 149, "symmetry": "A1g", "area_percent_of_strongest": null, "kinetic_energy_and_motion": "As 90%"}, {"frequency_cm-1": 207, "symmetry": "Eg", "area_percent_of_strongest": null, "kinetic_energy_and_motion": "As 59%, Ga 41%; stretches Ga–As"}, {"frequency_cm-1": 281, "symmetry": "A1g", "area_percent_of_strongest": null, "kinetic_energy_and_motion": "Ga 90%"}], "optical_modes_by_where_symmetry_allows_them": {"Raman": "2A1g + 2Eg", "infrared": "2A2u + 2Eu"}, "mean_electronic_permittivity": null}, "ground_state": {"method": "r²SCAN", "program": "dft", "energy_above_hull_meV_per_atom": 0, "magnetic_order": "none"}, "notes_on_the_results": {"notes": ["In r²SCAN the crystal has almost no gap, so any laser would be in resonance.", "In r²SCAN the least direct gap is only 0.23 eV, under our limit of 0.7 eV, below which a response of third order depends strongly on the gap, and may not be converged. So the lines' areas, the permittivity and any longitudinal frequency are unsettled, and nothing that rests on them counts as a value.", "By the unsettled areas, the line of largest area, at 281 cm⁻¹ and of symmetry A1g, has an efficiency of 76400 × 10⁻⁹ per cm and steradian, and 98% of the area of all the lines. Together, they have 78316 × 10⁻⁹ per cm and steradian.", "In the vibration at 281 cm⁻¹, with the largest move of an atom taken as 0.1 Å, the first-order changes of length include +0.20 Å for Ga–Ga (2.43 Å long), −0.05 Å for Ga–As (2.52 Å long) and +0.02 Å for Ca–As (3.00 Å long).", "With a least direct gap of only 0.23 eV in r²SCAN, the Raman strengths are rough, and in our test a gap of 1.2 eV gave ZnO the wrong strongest line. They grow fast as a gap narrows, so any error in the gap shows in them, and a laser of 2.33 eV that is near the real gap, or above it, gives other strengths, by resonance.", "A separate calculation of its harmonic spectrum, by frozen waves, found no imaginary mode at its own wavevectors.", "The remaining notes are on the crystal's structure and ground state.", "In r²SCAN, a gap as narrow as this crystal's is often half the real one, or less."]}, "run_times": {"this_property": ["r²SCAN DFPT Γ-point phonons with their ground state (5 atoms, 392 k-points): 21 s on 16 vCPUs (AMD EPYC).", "r²SCAN DFPT Raman tensors and χ⁽²⁾ with their ground state (5 atoms, 6×6×6 k-mesh, 11×11×11 k-mesh for the density and further k-points of its own for the field's response): 3.2 min on 16 vCPUs (AMD EPYC).", "Together these used 57 vCPU-minutes."]}}